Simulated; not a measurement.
{"formula": "V2Ni8Ge", "space_group": "C2/m", "property": "optical response and colour of a metal", "method": {"name": "r²SCAN", "program": "dft", "known_error": "In our tests on 21 metals, its reflectance near 633 nm missed the measured one by 4 percentage points in the median, but by 19 to 28 in copper, TiN and AuAl₂, and in an earlier test by 38 in VN."}, "notes": ["The spectrum is that of independent particles, without local fields or spin–orbit coupling. The free electrons' damping isn't calculated, but taken as 0.1 eV. The transitions between bands are smeared by 0.1 eV, and their lifetimes, which would smooth peaks and dips, are left out.", "A reflectance is a flat surface's at normal incidence, and the colour is that of its mirror reflection in daylight. They and ε are means over polarisations. The film is free-standing and has that mean ε, and the sunlight is AM1.5G. The sphere is far smaller than the wavelength, and a value for a range is a mean over photon energy.", "The lowest plasmon is taken as the first energy at which ε₁ rises through zero with an ε₂ under 2, or under 5 if that zero is sharp. The strongest peak of energy loss can lie far higher. Over 8 eV ε₁ often grazes zero, so the plasmon can be many eV wide, and another zero could have counted. Its energy hasn't been tested against measurement."], "structure": {"cell": {"a": 12.686, "b": 3.547, "c": 5.651, "beta": 106.32}, "sites": [["V", "4i", 0.2798, 0, 0.3459], ["Ni", "4i", 0.0935, 0, 0.455], ["Ni", "4i", 0.1808, 0, 0.9104], ["Ni", "4i", 0.3559, 0, 0.8077], ["Ni", "4i", 0.4571, 0, 0.2721], ["Ge", "2a", 0, 0, 0]], "relaxed_in": "r²SCAN", "starting_structure": "a calculated one from the Alexandria database"}, "values": {"unscreened_plasma_energy_of_free_electrons_eV": 2.54, "least_unscreened_plasma_energy_over_polarisations_eV": 2.3, "polarisation_of_plasmon_and_onset": "in the direction in which the crystal conducts best", "lowest_plasmon_eV": 13.99, "interband_onset_eV": null, "reflectance_percent": {"450 nm": 65, "550 nm": 63, "633 nm": 63, "650 nm": 63}, "permittivity_at_633_nm": {"ε1": -2.2, "ε2": 34}, "interband_ε2": {"0.5 eV": 103, "0.75 eV": 69, "1 eV": 51, "1.25 eV": 46, "1.5 eV": 40, "2 eV": 33, "3 eV": 18, "5 eV": 7.3}, "plasmonic_quality_−ε1/ε2_at_633_nm": 0.07, "colour_CIELAB": {"L*": 83, "a*": 0, "b*": -1, "C*": 1}, "sunlight_absorbed_by_an_opaque_piece_percent": 35, "daylight_through_a_10_nm_film_percent": 13, "width_of_hyperbolic_range_eV": 0.0, "absorption_of_a_small_sphere_in_water_um2_per_um3": {"400 to 700 nm": 10, "700 to 1350 nm": 3.4}, "mean_interband_ε2_from_800_to_2500_nm": 58}, "ground_state": {"method": "r²SCAN", "program": "dft", "energy_above_hull_meV_per_atom": 74, "magnetic_order": "none"}, "notes_on_the_results": {"notes": ["The free electrons' plasma energy is 2.54 eV (2.8 along b, 2.5 at 33° from c and 2.3 at 50° from a). The plasmon is given for light polarised in the direction in which the crystal conducts best. That polarisation's ε₁ first rises through zero at 0.94 eV, but with an ε₂ of 51 that is too damped to count as a plasmon. The lowest zero that is sharp, or has little loss, is the plasmon at 13.99 eV.", "For light polarised in the direction in which the crystal conducts best, the ε₂ of the transitions between bands is already over 1 at 0.3 eV, the lowest energy that is looked at, so no onset is given. A clear window, in which it stays under 1 just above the plasmon, is looked for only where the plasmon lies under 5 eV.", "At 633 nm, depending on the polarisation, the reflectance runs from 61 to 64%, a contrast of 3 points.", "The absorption of a small sphere of it in water has no strong, clear peak between 0.5 and 5 eV, but rises to 73 μm² per μm³ by 5 eV. The sphere's plasmon needs ε₁ near −3.5 and a small ε₂.", "From 0.3 eV, the lowest energy that is looked at, to 1.94 eV, ε₁ is negative for one polarisation and positive for another, and that is the widest of several such stretches. But to count as hyperbolic it has to be larger in size than ε₂ in both, and no such range is 0.05 eV wide. Within that stretch it comes nearest at 0.90 eV, where ε is −11 + 59i at 3° from c and 10 + 54i nearly perpendicular to the bc plane."]}, "run_times": {"this_property": ["r²SCAN single point with independent-particle optics (11 atoms, 540 k-points, 270-point k-mesh for the optics, 184 bands, k·p interpolation between the k-points): 89 s on 16 vCPUs (Intel Xeon)."]}}